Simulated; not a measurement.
{"formula": "CdZn4Te5", "space_group": "P3m1", "property": "refractive index and optical absorption", "method": {"name": "r²SCAN with spin–orbit coupling, by independent particles, with the shift that would give HSE06's gap without the coupling, and without excitons, local fields or phonons", "program": "dft", "known_error": "In our tests it missed 15 measured gaps of compounds of Tl, Pb or Bi by 0.4 eV on average, mostly too low, and eight refractive indices were 4% too high."}, "notes": ["Each transition is smeared by 0.1 eV, which limits how well an onset is placed.", "The onsets share the error of HSE06's gap. In our tests on 150 semiconductors to which it gave 1 to 4 eV, HSE06 missed the measured gap by 0.3 eV on average, and was up to about 1 eV too narrow in ionic ones.", "The remaining notes are on the crystal's structure and ground state.", "The gap in r²SCAN+rVV10 is typically 20 to 30% too narrow, by our tests.", "With spin–orbit coupling a gap in r²SCAN+rVV10 is usually too narrow, so it needn't be nearer the real one than the gap without."], "caution": "Some of these results are doubtful; see the notes after them.", "values": {"refractive_index_at_long_wavelengths": 2.71, "electronic_permittivity": 7.33, "refractive_index_at_589_nm": 3.0, "refractive_index_at_589_nm_by_polarisation": {"across c": 2.97, "along c": 3.06}, "birefringence_at_long_wavelengths": 0.043, "birefringence_at_589_nm": 0.088, "abbe_number": null, "onset_of_direct_absorption_at_1_per_μm_eV": 1.85, "onset_above_band_gap_eV": 0.27, "onset_of_direct_absorption_at_10_per_μm_eV": 3.16, "direct_absorption_at_589_nm_per_μm": 1.7, "efficiency_of_an_ideal_solar_cell_0.5_μm_thick_by_direct_absorption_percent": 21.8}, "structure": {"cell": {"a": 4.34, "c": 35.983}, "sites": [["Cd", "1a", 0, 0, 0], ["Cd", "1a", 0, 0, 0.2073], ["Zn", "1a", 0, 0, 0.4069], ["Zn", "1a", 0, 0, 0.602], ["Zn", "1a", 0, 0, 0.7971], ["Zn", "1b", "1/3", "2/3", 0.1017], ["Zn", "1b", "1/3", "2/3", 0.3093], ["Zn", "1b", "1/3", "2/3", 0.5044], ["Zn", "1b", "1/3", "2/3", 0.6995], ["Zn", "1b", "1/3", "2/3", 0.8944], ["Te", "1a", 0, 0, 0.0779], ["Te", "1a", 0, 0, 0.2852], ["Te", "1a", 0, 0, 0.4802], ["Te", "1a", 0, 0, 0.6754], ["Te", "1a", 0, 0, 0.8705], ["Te", "1b", "1/3", "2/3", 0.1748], ["Te", "1b", "1/3", "2/3", 0.3827], ["Te", "1b", "1/3", "2/3", 0.5778], ["Te", "1b", "1/3", "2/3", 0.7729], ["Te", "1b", "1/3", "2/3", 0.9675]], "relaxed_in": "r²SCAN+rVV10", "starting_structure": "a calculated one from the Alexandria database"}, "ground_state": {"method": "r²SCAN+rVV10", "program": "dft", "energy_above_hull_meV_per_atom": 18, "magnetic_order": "none"}, "notes_on_the_results": {"notes": ["Every transition is moved up by 0.41 eV, which without the coupling would make the least direct gap 1.86 eV, as in HSE06. The coupling narrows r²SCAN's least direct gap by 0.27 eV, to 1.18 eV, which the shift makes 1.59 eV. It narrows r²SCAN's band gap by 0.27 eV, and the same change turns the 1.86 eV in HSE06 into 1.59 eV.", "The absorption at 589 nm is rough: near that height above the edge, a sum on this k-mesh without the coupling is up to 20% off the converged absorption. The absorption that is given below without the coupling is the converged one.", "Some polarisation reaches 1 per μm at 1.83 eV, and at 1.98 eV all of them do, a spread of 0.15 eV. By axis, it is first reached at 1.83 eV across c and 1.98 eV along c.", "Up to 9 eV, the mean ε₂, smoothed, has peaks of 15 at 4.7 eV and 11 at 5.9 eV.", "Light of 589 nm lies above the direct gap, so the index there is the real part of a complex one, which we haven't tested and which can change fast with the wavelength. The mean index rises by 0.1768 from 656 to 486 nm, for an Abbe number of 11.3, which doesn't count, since the crystal absorbs at or near those wavelengths.", "Sunlight (AM1.5G) offers 25.9 mA/cm² above the band gap of 1.59 eV, of which a film 500 nm thick on a mirror, with no reflection at its front, absorbs 18.5. With only the radiative loss of a perfect absorber with that gap, a film's efficiency would be 21.8%.", "Without the coupling, by the same functional and shift, absorption would reach 1 per μm at 2.07 eV, which is 0.21 eV above its band gap of 1.86 eV; the spread between polarisations would be 0.25 eV; at 589 nm the absorption would be 0.98 per μm and the index 3.00; a film's efficiency would be 19.6%.", "The remaining notes are on the crystal's structure and ground state.", "The ground state's band edges weren't searched for again with spin–orbit coupling, so its gap with that may be too wide."]}, "run_times": {"this_property": ["r²SCAN single point, 2 runs (20 atoms): 44 s (144 k-points) and 70 s (27 k-points) on 4 vCPUs (Intel Xeon).", "r²SCAN single point with band energies, 2 runs (20 atoms, 27 k-points): 14 s (bands at 6 k-points) and 49 s (bands at 26 k-points) on 4 vCPUs.", "HSE06 single point with band energies (20 atoms, 36 k-points, bands at 1 k-point): 69 s on 32 vCPUs (Intel Xeon).", "r²SCAN+SOC single point with band energies (20 atoms, 27 k-points, with a search for the band edges over many further k-points): 36 s on 16 vCPUs (AMD EPYC).", "r²SCAN+SOC single point with independent-particle optics (20 atoms, 49 k-points, 1,323-point k-mesh for the optics, 206 empty bands): 1.7 h on 32 vCPUs (AMD EPYC).", "r²SCAN single point with independent-particle optics (20 atoms, 49 k-points, 1,323-point k-mesh for the optics, 103 empty bands): 9.8 min on 16 vCPUs (AMD EPYC).", "r²SCAN single point with independent-particle optics (20 atoms, 49 k-points, 103 empty bands): 47 min on 4 vCPUs (AMD EPYC).", "Together these used 61 vCPU-hours."]}}